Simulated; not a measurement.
{"formula": "TmNiGe3", "space_group": "Cmmm", "property": "electric field gradients and quadrupole couplings", "method": {"name": "r²SCAN", "program": "our DFT code", "known_error": "In our tests on 74 crystals, 83 quadrupole couplings of various elements lay typically 10% from the measured ones, and within 25% four times in five, though small ones can be far off."}, "notes": ["The gradients are for atoms at rest. Vzz is the tensor's principal value of largest size. A coupling is the size of eQVzz/h, for the isotope's tabulated quadrupole moment Q (Stone, IAEA, INDC(NDS)-0833, 2021). A site's number counts its element's sites in the structure's order.", "The gradient at Ni is less sure than the known error says. In our repeats of gradients over 0.3 × 10²¹ V/m² that passed our other checks, our DFT code's and VASP's sizes differed by over a quarter at 17 of 48 sites of Ni and 12 of 44 of Ir, against 4% of all others.", "In our tests on five metals of lanthanides with 4f in the core, each relaxed in both codes, our DFT code's and VASP's gradients at atoms other than the lanthanide and Pt differed by up to a quarter, and small ones and their asymmetries by more.", "Any hyperfine field from the 4f moments of Tm is left out.", "The remaining notes are on the crystal's structure and ground state.", "Tm is calculated as trivalent, with its 4f electrons held in the core, so their moment and levels are left out. Its PAW file is pslibrary's, regenerated with an added f projector that was set by agreement with VASP."], "caution": "Some of these results are doubtful; see the notes after them.", "values": {"sites": {"Tm": {"Vzz_1e21_V_per_m2": null}, "Ni": {"Vzz_1e21_V_per_m2": -3.2, "asymmetry": 0.18, "isotope": "61Ni", "quadrupole_coupling_size_MHz": 12.5, "highest_NQR_line_MHz": 6.3}, "Ge1": {"Vzz_1e21_V_per_m2": 10.6, "asymmetry": 0.28, "Vzz_axis": "along a", "isotope": "73Ge", "quadrupole_coupling_size_MHz": 50.0, "highest_NQR_line_MHz": 8.28}, "Ge2": {"Vzz_1e21_V_per_m2": 10.8, "asymmetry": 0.18, "Vzz_axis": "along c", "isotope": "73Ge", "quadrupole_coupling_size_MHz": 51.3, "highest_NQR_line_MHz": 8.53}, "Ge3": {"Vzz_1e21_V_per_m2": 8.47, "asymmetry": 0.29, "Vzz_axis": "along a", "isotope": "73Ge", "quadrupole_coupling_size_MHz": 40.1, "highest_NQR_line_MHz": 6.64}}}, "structure": {"cell": {"a": 4.047, "b": 21.379, "c": 4.031}, "sites": [["Tm", "4i", 0, 0.1683, 0], ["Ni", "4j", 0, 0.3889, 0.5], ["Ge", "4i", 0, 0.4426, 0], ["Ge", "4j", 0, 0.0577, 0.5], ["Ge", "4j", 0, 0.2832, 0.5]], "relaxed_in": "r²SCAN", "starting_structure": "a calculated one from the Materials Project"}, "ground_state": {"method": "r²SCAN", "program": "our DFT code", "energy_above_hull_meV_per_atom": 0, "magnetic_order_without_4f_moments": "none"}, "notes_on_the_results": {"notes": ["In 10²¹ V/m², Vzz comes out as +3.03 (asymmetry 0.75) at Tm. That isn't given as a value, since the 4f electrons are frozen as a round shell, which leaves out their own gradient.", "By Löwdin's projections, Ge1's p orbital along the axis of Vzz holds 0.85 electrons, and the two across it 0.97 each on average; Ge2's p orbital along the axis of Vzz holds 0.84 electrons, and the two across it 0.98 each on average; Ge3's p orbital along the axis of Vzz holds 0.89 electrons, and the two across it 1.08 each on average. These counts move charge from anions to cations, so they compare only between sites with like neighbours, and to about 0.03 electron. In our tests an imbalance of under 0.2 electron followed the gradient poorly.", "At Ni, a coarser mesh of k-points may change the gradient by up to a quarter, or by 0.04 × 10²¹ V/m² where it is small."]}, "run_times": {"this_property": ["Our DFT code, r²SCAN single point with electric field gradients, 2 runs (10 atoms): 24 s (1,024 k-points) and 33 s (2,340 k-points) on 16 vCPUs (AMD EPYC).", "Our DFT code, r²SCAN single point (10 atoms, 528 k-points): 38 s on 4 vCPUs (AMD EPYC).", "Together these used 18 vCPU-minutes."]}}